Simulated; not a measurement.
{"material": "HfO2 with Ca on 6.25% of the cation sites and compensating vacancies on 3.12% of the O sites, as a (111) film at +2% biaxial strain", "wanted": "its permittivity, stiffness and piezoelectric constants", "series": ["HfO2 with n Ca on cation sites and n anion vacancies, in a cell of 32 formula units, as a (111) film at +2% strain: the number n changes", "Fluorite oxides with 2 Ca on cation sites and 2 anion vacancies, in a cell of 32 formula units, as a (111) film at +2% strain: the host changes", "HfO2 with 2 X on cation sites and 2 anion vacancies, in a cell of 32 formula units, as a (111) film at +2% strain: the element X changes", "HfO2 with 2 Ca on cation sites and 2 anion vacancies, in a cell of 32 formula units, as a (111) film: the strain changes"], "method": "Plane-wave PAW DFT in our DFT code, at 0 K, in a neutral periodic cell of 32 formula units, Hf30Ca2O62, with a smooth cutoff centred at 570 eV (510 in HSE06). Structures were searched with the learned potential PET-MAD, and relaxed on the forces of r²SCAN+rVV10. The cations are in one fixed quasi-random arrangement. Vacancies and guest anions are on the lowest sites that a search of each stress-free phase found. The search for the tetragonal phase leans against forms in which Hf and Zr lose their eighth bond, so such a form can lie lower. The film is a bulk cell with no surfaces, whose plane is held at this strain from the same composition's stress-free polar phase (positive is tensile). It can stretch and shear out of that plane. The other phases are clamped to that plane, each in the lowest of the orientations that fit it best. One that wasn't found may last in an orientation that fits less well. Values in r²SCAN, PBEsol and LDA are each relaxed again in that functional, on its own lattice. Gaps are between the last filled and the first empty level on four k-points that include Γ, after a search for lower electronic states, and HSE06's are on the r²SCAN+rVV10 structures. Optical permittivities and Born charges are by perturbation theory, on k-points that our DFT code refines. The ions' harmonic response, the stiffness and the Berry phases are by finite differences on the k-point (¼, ¼, ¼).", "definitions": "Permittivities are relative and at fixed strain, stiffnesses are at fixed field, and piezoelectric constants are the proper ones. All are those of one domain, with no part from moving walls, hopping defects or a change of phase. Axes 1, 2 and 3 are x, y and z, which lie along or near each cell's a, b and c. In the polar phase a is the long axis, and c points along the polarisation as counted from the fluorite structure. The tetragonal phase has a cell like the fluorite's, and its fourfold axis is that of its largest shift, which is usually a. d33f is along the normal of the film, with the plane across it clamped. A mean is a third of the trace. Stiffnesses are the slopes of the stress in the strained state, and C13 is that of σ3. The effective polar frequency is that at which one vibration with all the Born charges' strength would give the ions' part of the permittivity. The shifts are means along axis 3, for a field or a strain along it, and linearity is tested only there. Coordinations are Hoppe's effective ones.", "known_errors": ["Mean errors of r²SCAN+rVV10 against measurements at room temperature, with marks that were set beforehand: monoclinic and polar fluorites' static permittivity, 17% on 4 values (mark 25%); bulk yttria-stabilised zirconia's static permittivity, 21% on 4 values (mark 20%) and 44% on 1 change with doping, which misses; doped tetragonal and cubic films' static permittivity, 41% on 6 values (mark 25%), which misses; yttria-stabilised zirconia's optical permittivity, 9% on 1 value (mark 10%).", "For HfO2 and its alloys alone, the sizes were off by these amounts: static permittivity −31 to +145% (8 values).", "For ZrO2 and its alloys alone, the sizes were off by these amounts: static permittivity −11 to +27% (6 values); optical permittivity +9% (1 value).", "Laboratories differ by up to about half on these permittivities. Stiffnesses, piezoelectric constants, strained films and uncompensated vacancies weren't checked against measurements.", "Against denser k-meshes, in one or two doped cells, the semilocal permittivities, stiffnesses and e33 moved by 0.2% at most, and the shears' e by under 2%, but the one k-point splits tetragonal HfO2's two equal principal values by up to 6%.", "In 16 polar cells VASP, along our DFT code's patterns of shifts, differed on average by 2.9% in the ions' part of ε33, 3.7% in e33 and 0.6% in C33.", "In 3 doped hafnias, the standard deviation between two or three quasi-random arrangements was 0 to 2% in the monoclinic phase's mean static permittivity, 1 to 5% in the polar one's, 18 to 39% in the tetragonal one's and 7 to 43% in e33.", "In 5 doped zirconias, the standard deviation between two or three quasi-random arrangements was 0 to 1% in the monoclinic phase's mean static permittivity, 1 to 10% in the polar one's, 2 to 7% in the tetragonal one's and 3 to 32% in e33."], "doubts": ["Some of these results are doubtful; see the notes after them."], "phases": {"polar orthorhombic (Pca2₁)": {"mean_static_permittivity": {"r²SCAN+rVV10": 23.7, "r²SCAN": 24.5, "PBEsol": 25.3, "LDA": 24.3}, "static_permittivity_normal_to_the_film": {"r²SCAN+rVV10": 23.4, "r²SCAN": 23.6, "PBEsol": 24.9, "LDA": 25.5}, "static_permittivity_11_22_33": {"r²SCAN+rVV10": [20.5, 24.4, 26.2], "r²SCAN": [20.8, 25.4, 27.3], "PBEsol": [21.9, 26.4, 27.6], "LDA": [21.5, 25.4, 26.1]}, "mean_optical_permittivity": {"r²SCAN+rVV10": 4.6, "r²SCAN": 4.57, "PBEsol": 4.99, "LDA": 5.01}, "e33_C_per_m2": {"r²SCAN+rVV10": -1.05, "r²SCAN": -1.13, "PBEsol": -1.0, "LDA": -0.88}, "e31_C_per_m2": {"r²SCAN+rVV10": -1.66, "r²SCAN": -2.37, "PBEsol": -1.65, "LDA": -0.72}, "e32_C_per_m2": {"r²SCAN+rVV10": -1.65, "r²SCAN": -1.79, "PBEsol": -1.61, "LDA": -1.42}, "e15_C_per_m2": {"r²SCAN+rVV10": -0.19, "r²SCAN": -0.37, "PBEsol": -0.21, "LDA": 0.1}, "e24_C_per_m2": {"r²SCAN+rVV10": 0.64, "r²SCAN": 0.55, "PBEsol": 0.68, "LDA": 0.9}, "d33f_pm_per_V": {"r²SCAN+rVV10": 2.31, "r²SCAN": 1.36, "PBEsol": 2.71, "LDA": 6.01}, "C11_C22_C33_GPa": {"r²SCAN+rVV10": [290, 366, 374], "r²SCAN": [253, 358, 367], "PBEsol": [275, 349, 358], "LDA": [307, 375, 382]}, "C23_C13_C12_GPa": {"r²SCAN+rVV10": [116, 86, 113], "r²SCAN": [110, 68, 93], "PBEsol": [113, 84, 108], "LDA": [126, 104, 134]}, "C44_C55_C66_GPa": {"r²SCAN+rVV10": [77, 59, 92], "r²SCAN": [75, 51, 87], "PBEsol": [71, 54, 86], "LDA": [72, 62, 92]}, "gap_eV": {"r²SCAN+rVV10": 4.06, "r²SCAN": 4.14, "PBEsol": 3.64, "LDA": 3.63, "HSE06": 5.21}, "lattice_constants_A": {"r²SCAN+rVV10": [5.279, 5.065, 5.117], "r²SCAN": [5.297, 5.077, 5.131], "PBEsol": [5.274, 5.064, 5.115], "LDA": [5.219, 5.023, 5.07]}, "what_explains_them_in_r²SCAN+rVV10": {"angles_deg": [91.4, 91.5, 91.4], "volume_per_cation_site_A3": 34.17, "density_g_per_cm3": 9.76, "by_element": {"Ca": {"coordination": 5.9, "bond_A": 2.322, "bader_charge_e": 1.59, "mean_born_charge_e": 2.53, "shift_against_O_pm_per_MV_per_cm": 1.13, "shift_against_O_pm_per_percent_of_strain": -1.6}, "Hf": {"coordination": 6.5, "bond_A": 2.132, "bader_charge_e": 2.73, "mean_born_charge_e": 5.14, "shift_against_O_pm_per_MV_per_cm": 0.94, "shift_against_O_pm_per_percent_of_strain": -0.8}, "O": {"coordination": 3.3, "bond_A": 2.138, "bader_charge_e": -1.37, "mean_born_charge_e": -2.57}}, "mean_stress_in_the_plane_GPa": 6.2, "anions'_mean_polar_shift_A": 0.244, "vacancies'_and_guest_anions'_sites": [{"what": "anion vacancy", "bonded_sites": ["Ca", "Hf", "Hf"], "nearest_dopant_A": 2.0, "nearest_vacancy_A": 7.1}, {"what": "anion vacancy", "bonded_sites": ["Ca", "Hf", "Hf"], "nearest_dopant_A": 2.0, "nearest_vacancy_A": 7.1}], "effective_polar_frequency_per_cm": 277, "ions'_part_of_the_permittivity_33": {"linear": 21.7, "between fields of ±1 MV/cm": 21.7}, "with_the_ions_clamped": {"e33_C_per_m2": 0.51, "C33_GPa": 418}, "ions'_part_of_e33_C_per_m2": {"linear": -1.56, "between strains of ±0.5%": -1.56}}}, "tetragonal (P4₂/nmc)": {"orientation": "It has its fourfold axis at about 55° to the film's normal.", "mean_static_permittivity": {"r²SCAN+rVV10": 39.8, "r²SCAN": 57.8, "PBEsol": 42.7, "LDA": 36.0}, "static_permittivity_normal_to_the_film": {"r²SCAN+rVV10": 22.7, "r²SCAN": 23.2, "PBEsol": 24.3, "LDA": 23.3}, "static_permittivity's_principal_values": {"r²SCAN+rVV10": [21.0, 24.5, 73.8], "r²SCAN": [21.2, 25.4, 126.8], "PBEsol": [22.2, 26.7, 79.0], "LDA": [21.8, 24.9, 61.3]}, "mean_optical_permittivity": {"r²SCAN+rVV10": 4.62, "r²SCAN": 4.6, "PBEsol": 5.01, "LDA": 5.04}, "gap_eV": {"r²SCAN+rVV10": 4.67, "r²SCAN": 4.7, "PBEsol": 4.11, "LDA": 4.1, "HSE06": 5.85}, "lattice_constants_A": {"r²SCAN+rVV10": [5.143, 5.158, 5.088], "r²SCAN": [5.156, 5.176, 5.099], "PBEsol": [5.139, 5.156, 5.085], "LDA": [5.096, 5.104, 5.044]}, "share_of_Hf_and_Zr_with_eight_bonds_of_those_that_vacancies_allow": {"r²SCAN+rVV10": 0.22, "r²SCAN": 0.22, "PBEsol": 0.18, "LDA": 0.27}, "what_explains_them_in_r²SCAN+rVV10": {"angles_deg": [90.7, 93.4, 91.9], "volume_per_cation_site_A3": 33.66, "density_g_per_cm3": 9.909, "by_element": {"Ca": {"coordination": 7.0, "bond_A": 2.386, "bader_charge_e": 1.6, "mean_born_charge_e": 2.5, "shift_against_O_pm_per_MV_per_cm": 1.25}, "Hf": {"coordination": 6.6, "bond_A": 2.137, "bader_charge_e": 2.73, "mean_born_charge_e": 5.16, "shift_against_O_pm_per_MV_per_cm": 1.6}, "O": {"coordination": 3.4, "bond_A": 2.145, "bader_charge_e": -1.37, "mean_born_charge_e": -2.58}}, "mean_stress_in_the_plane_GPa": 3.9, "anions'_mean_tetragonal_shift_along_a_b_c_A": [0.01, 0.24, 0.04], "vacancies'_and_guest_anions'_sites": [{"what": "anion vacancy", "bonded_sites": ["Hf", "Hf", "Hf", "Hf"], "nearest_dopant_A": 4.3, "nearest_vacancy_A": 5.8}, {"what": "anion vacancy", "bonded_sites": ["Ca", "Hf", "Hf", "Hf"], "nearest_dopant_A": 2.1, "nearest_vacancy_A": 5.8}], "effective_polar_frequency_per_cm": 205, "ions'_part_of_the_permittivity_33": {"linear": 42.7, "between fields of ±1 MV/cm": 38.5}}}, "monoclinic (P2₁/c)": {"orientation": "It has its long axis (when stress-free) at about 55° to the film's normal, its twofold axis at about 55° to the film's normal and the normal within its obtuse angle.", "mean_static_permittivity": {"r²SCAN+rVV10": 17.8, "r²SCAN": 18.1, "PBEsol": 18.7, "LDA": 17.8}, "static_permittivity_normal_to_the_film": {"r²SCAN+rVV10": 18.2, "r²SCAN": 18.5, "PBEsol": 19.0, "LDA": 18.1}, "static_permittivity's_principal_values": {"r²SCAN+rVV10": [15.3, 18.4, 19.7], "r²SCAN": [15.2, 18.8, 20.3], "PBEsol": [15.8, 19.4, 20.8], "LDA": [15.3, 18.6, 19.7]}, "mean_optical_permittivity": {"r²SCAN+rVV10": 4.58, "r²SCAN": 4.54, "PBEsol": 4.95, "LDA": 4.99}, "gap_eV": {"r²SCAN+rVV10": 3.93, "r²SCAN": 4.06, "PBEsol": 3.54, "LDA": 3.45, "HSE06": 5.09}, "lattice_constants_A": {"r²SCAN+rVV10": [5.125, 5.296, 4.971], "r²SCAN": [5.147, 5.305, 4.986], "PBEsol": [5.125, 5.298, 4.965], "LDA": [5.072, 5.259, 4.92]}, "what_explains_them_in_r²SCAN+rVV10": {"angles_deg": [90.4, 95.1, 90.5], "volume_per_cation_site_A3": 33.6, "density_g_per_cm3": 9.926, "by_element": {"Ca": {"coordination": 5.7, "bond_A": 2.269, "bader_charge_e": 1.57, "mean_born_charge_e": 2.55, "shift_against_O_pm_per_MV_per_cm": 0.54}, "Hf": {"coordination": 6.5, "bond_A": 2.118, "bader_charge_e": 2.71, "mean_born_charge_e": 5.09, "shift_against_O_pm_per_MV_per_cm": 0.52}, "O": {"coordination": 3.4, "bond_A": 2.121, "bader_charge_e": -1.36, "mean_born_charge_e": -2.54}}, "mean_stress_in_the_plane_GPa": -2.6, "vacancies'_and_guest_anions'_sites": [{"what": "anion vacancy", "bonded_sites": ["Ca", "Hf", "Hf"], "nearest_dopant_A": 2.0, "nearest_vacancy_A": 4.7}, {"what": "anion vacancy", "bonded_sites": ["Ca", "Hf", "Hf"], "nearest_dopant_A": 2.1, "nearest_vacancy_A": 4.7}], "effective_polar_frequency_per_cm": 336, "ions'_part_of_the_permittivity_33": {"linear": 13.7, "between fields of ±1 MV/cm": 13.7}}}}, "changes": {"from": "HfO2 with Ca on 6.25% of the cation sites and compensating vacancies on 3.12% of the O sites, as a (111) film at 0% biaxial strain", "the polar phase's static permittivity normal to the film": {"r²SCAN+rVV10": 2.2, "r²SCAN": 1.8, "PBEsol": 2.4, "LDA": 4.1, "methods_agree_on_the_sign": "yes"}, "the polar phase's e33, in C/m²": {"r²SCAN+rVV10": 0.1, "r²SCAN": -0.11, "PBEsol": 0.07, "LDA": 0.32, "methods_agree_on_the_sign": "no"}, "the polar phase's d33 with its plane clamped, in pm/V": {"r²SCAN+rVV10": 4.09, "r²SCAN": 3.37, "PBEsol": 4.41, "LDA": 7.29, "methods_agree_on_the_sign": "yes"}, "the tetragonal phase's static permittivity normal to the film, with its fourfold axis at about 55° to the film's normal": {"r²SCAN+rVV10": -4.7, "r²SCAN": -4.0, "PBEsol": -4.7, "LDA": -8.7, "methods_agree_on_the_sign": "yes", "note": "In at least one method the other case's tetragonal cell is far from its pure phase."}}, "r²SCAN+rVV10_structure_of_the_polar_phase": {"cell_A": [[10.556, -0.118, -0.14], [-0.136, 10.128, -0.14], [-0.136, -0.118, 10.233]], "fractional_positions": {"Ca": "0.9888 0.9926 0.9932; 0.7623 0.4925 0.7446", "Hf": "0.9826 0.9883 0.5060; 0.0162 0.7545 0.7499; 0.0187 0.7562 0.2473; 0.9816 0.4889 0.9924; 0.9802 0.4926 0.5024; 0.0130 0.2602 0.7485; 0.0028 0.2665 0.2628; 0.7676 0.9892 0.7466; 0.7718 0.9976 0.2563; 0.7420 0.7697 0.0181; 0.7345 0.7587 0.4986; 0.7670 0.4966 0.2507; 0.7369 0.2570 0.0022; 0.7327 0.2554 0.5032; 0.4862 0.9856 0.9966; 0.4813 0.9913 0.4982; 0.4955 0.7611 0.7357; 0.5134 0.7571 0.2492; 0.4924 0.4906 0.0032; 0.4863 0.4847 0.5036; 0.5176 0.2556 0.7486; 0.5179 0.2561 0.2489; 0.2583 0.9925 0.7545; 0.2646 0.9931 0.2519; 0.2351 0.7556 0.0008; 0.2310 0.7575 0.4991; 0.2695 0.4929 0.7490; 0.2674 0.4904 0.2482; 0.2525 0.2633 0.9921; 0.2321 0.2552 0.4993", "O": "0.8503 0.8458 0.8709; 0.8834 0.8516 0.6265; 0.8628 0.8597 0.3791; 0.8802 0.8529 0.1359; 0.9383 0.5952 0.8295; 0.8234 0.5949 0.5514; 0.9356 0.5914 0.3184; 0.8136 0.5917 0.0629; 0.8757 0.3382 0.8820; 0.8869 0.3511 0.6197; 0.8605 0.3567 0.3742; 0.8892 0.3693 0.1307; 0.9299 0.0886 0.7984; 0.8115 0.0834 0.5655; 0.9345 0.0954 0.3343; 0.8331 0.1134 0.0962; 0.6072 0.8595 0.8777; 0.6266 0.8889 0.6265; 0.6104 0.8919 0.3770; 0.6368 0.9036 0.1265; 0.5815 0.6474 0.5909; 0.6811 0.6620 0.3186; 0.5737 0.6597 0.0752; 0.6127 0.3838 0.8812; 0.6247 0.3807 0.6187; 0.6145 0.3954 0.3741; 0.6389 0.3914 0.1266; 0.6766 0.1425 0.8339; 0.5707 0.1493 0.5795; 0.6785 0.1576 0.3258; 0.5661 0.1553 0.0755; 0.3598 0.8581 0.8715; 0.3767 0.8636 0.6216; 0.3612 0.8554 0.3721; 0.3897 0.8587 0.1214; 0.4519 0.5930 0.8283; 0.3301 0.6019 0.5831; 0.4325 0.5921 0.3267; 0.3204 0.5872 0.0740; 0.3689 0.3605 0.8715; 0.3834 0.3558 0.6248; 0.3606 0.3581 0.3742; 0.3920 0.3589 0.1248; 0.4259 0.0946 0.8294; 0.3157 0.0945 0.5756; 0.4301 0.0954 0.3275; 0.3061 0.0920 0.0747; 0.1206 0.8808 0.8711; 0.1318 0.8944 0.6237; 0.1127 0.8905 0.3782; 0.1420 0.8825 0.1308; 0.1894 0.6533 0.8229; 0.0745 0.6558 0.5761; 0.1843 0.6525 0.3259; 0.0762 0.6460 0.0796; 0.1230 0.3954 0.8774; 0.1378 0.3942 0.6258; 0.1111 0.3953 0.3762; 0.1351 0.3501 0.1247; 0.1708 0.1509 0.8395; 0.0703 0.1590 0.5729; 0.1744 0.1557 0.3174"}}, "notes_on_the_results": {"doubts": ["In every method the tetragonal cell has distorted with the cell's own period, and only 18 to 27% of the Hf and Zr that could have eight bonds keep them. That can halve its permittivity.", "The methods disagree widely on the tetragonal phase's mean static permittivity: from 36.0 to 57.8."]}, "run_times": ["one phase's search with PET-MAD, and its r²SCAN+rVV10 relaxations in our DFT code, 3 runs (94 atoms): 1,249 to 2,101 s each on 4 vCPUs (AMD EPYC).", "one phase's search with PET-MAD, and its r²SCAN+rVV10 relaxations in our DFT code, 3 runs (94 atoms): 1,727 to 3,082 s each on 8 vCPUs (AMD EPYC).", "one phase's r²SCAN+rVV10 relaxations in our DFT code as a clamped film, with starts and steps from PET-MAD, 3 runs (94 atoms): 220 to 563 s each on 8 vCPUs (Intel Xeon).", "r²SCAN+rVV10 relaxations and responses to fields and strains, for 3 phases, in our DFT code (94 atoms): 12,331 s on 16 vCPUs (Intel Xeon).", "the phases relaxed again in r²SCAN, in our DFT code, with steps from PET-MAD (94 atoms): 165 s on 8 vCPUs (Intel Xeon).", "r²SCAN relaxations and responses to fields and strains, for 3 phases, in our DFT code (94 atoms): 6,029 s on 16 vCPUs (Intel Xeon).", "the phases relaxed again in PBEsol, in our DFT code, with steps from PET-MAD (94 atoms): 148 s on 8 vCPUs (Intel Xeon).", "PBEsol relaxations and responses to fields and strains, for 3 phases, in our DFT code (94 atoms): 1,405 s on 16 vCPUs (Intel Xeon).", "the phases relaxed again in LDA, in our DFT code, with steps from PET-MAD (94 atoms): 426 s on 8 vCPUs (Intel Xeon).", "LDA relaxations and responses to fields and strains, for 3 phases, in our DFT code (94 atoms): 2,979 s on 16 vCPUs (Intel Xeon).", "HSE06 single points in our DFT code, with a search for lower electronic states (94 atoms): 30 s on one H100."]}